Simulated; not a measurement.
{"property": "hyperfine couplings of a paramagnetic defect, as ESR and ENDOR would see them", "host": "diamond", "formula": "C", "defect": "Be on a site of C next to N on a site of C", "symbol": "Be_C–N_C", "charge": 1, "spin_S": "1", "method": "Every coupling is calculated by DFT, and not measured, in the plane-wave PAW program VASP 6.6.1 (a patched build), with the tensors as in Szász, Hornos, Marsman and Gali (Phys. Rev. B 88, 075202). Each is under its method's name: the screened hybrid HSE06; DD-PBE0, an unscreened hybrid with a share of 1/ε∞ = 0.173 of exact exchange (with ε∞ from r²SCAN in our DFT code); the meta-GGA r²SCAN; or the GGA PBEsol. With less exact exchange a trapped carrier tends to spread further. The cell has 216 sites, on r²SCAN's lattice from our DFT code, with the Γ point alone, a cutoff of 400 eV and the PAW files Be_sv, C and N. The starting structure and the spin came from an earlier search over sites, shapes and spins, in r²SCAN and HSE06 in our DFT code. HSE06 relaxed it at that spin, aiming at forces under 0.05 eV/Å. Each method was then made self-consistent at that one structure and spin, from HSE06's orbitals. The contact term includes VASP's perturbative term for the core's polarisation at C and N, which VASP finds with a GGA's potential in every method. The calculation is scalar-relativistic, with no spin–orbit coupling, and so has no g shift and no orbital term. It has no vibrations either. Nuclear spins, moments and abundances are from EasySpin's table, after Stone (IAEA INDC(NDS)-0658 and 0650).", "lab_check": "For nuclei other than transition-metal guests' own, the method passed its check against 73 measured couplings of 45 centres: HSE06's median error in a coupling's size was 7%, with 65 within 30%. DD-PBE0's was 7%, r²SCAN's 10% and PBEsol's 19%. HSE06's median error in 16 measured quadrupole couplings' sizes was 8%, and 58 of 71 centres had the point group of their source's model. Signs weren't checked, and many of the measured values were read from abstracts or from others' tables. Another 8 measured centres have no finished calculation.", "known_error": "In tests in HSE06 on a few centres, the largest coupling of the atom with the most spin changed by up to 7% in a cell twice as large (5 centres, in SiC, AlN, Si₃N₄ and HfO₂), by up to 3% with a higher cutoff and finer grids (9 centres), and by under 1% when relaxed further (10). In the first two of those tests, weaker couplings changed by up to 11% and 6%. All of those were at the Γ point. For five more centres in smaller cells of InGaZnO₄, In₂O₃ and ZnO, three of them at a mean-value point, the higher cutoff and finer grids changed none by over 4%. In narrower gaps the spin reaches further, and the errors are larger: for Se⁺ in Si, in PBEsol, 512 sites on a mesh changed the nearest Si's coupling by about 20%, and a weaker one by over a factor of two. Each PAW file was tested on a few small radicals or free ions, against all-electron X2C in PySCF in the same functional, with the coupling's operator by our own code. Each isotope below has VASP's error in a for the worst test with s-like spin, and for the worst with pure p or d spin, whose a comes from polarisation alone, where there was such a test. Those errors are percentages of the all-electron HSE06 value, and a positive one lies on the side away from zero. With p or d spin, much of r²SCAN's and PBEsol's difference from HSE06 in a is this error in the core's treatment, so b and the atoms' spins compare the functionals more fairly. The field gradients weren't tested in that way. Quadrupole couplings of B, Zn, Ga, Ge and In may be somewhat off. Searching 61 defects again, with three times the random moves, found a lower state at 7 of their 183 stable charges (4%).", "definitions": "Couplings are for H = S·A·I, with the state's whole spin S, and include the sign of the isotope's magnetic moment. The isotropic part a is the contact term. The axial part b is half of the dipolar principal value of largest size, so an axial tensor has a + 2b along its axis and a − b across it. At g = 2, 28.0 MHz splits a line by 1 mT. Vzz is the electric field gradient's principal value of largest size, and η is |Vxx − Vyy|/|Vzz|. In the methods other than HSE06, b and Vzz are from the principal values whose axes lie nearest to HSE06's. An atom's spin is the net spin, in electrons, of all the space that is nearer to it than to any other atom, so a vacancy's is shared among its neighbours. The parts by angular momentum are those within its PAW sphere, which misses much of a diffuse orbital and can take in some of a neighbour's. Places are in Å from the defect's middle. They and the axes are in the Cartesian frame of the primitive cell below. A small v is a vacancy.", "notes": ["Another state, with S = 0, was relaxed too, and in HSE06 lies 0.14 eV above this one.", "The quadrupole coupling of Be may be somewhat too large, through its PAW file.", "In r²SCAN the a of Be is a little rough. "], "structure_in_HSE06": {"in_words": "One N lies on a 4-fold site of C, with 3 C at 1.51 Å and 1 Be at 1.59 Å. One Be lies on a 4-fold site of C, with 1 N at 1.59 Å and 3 C at 1.71 Å. Those two atoms are 1.59 Å apart.", "atoms_as_element_x_y_z_spin": ["N -0.46 0.46 -0.46 0.01", "Be 0.46 -0.46 0.46 0.22", "C -1.29 1.29 0.49 0.01", "C -1.29 -0.49 -1.29 0.01", "C 0.49 1.29 -1.29 0.01", "C 1.49 0.44 1.48 0.27", "C -0.44 -1.49 1.48 0.27", "C 1.49 -1.49 -0.44 0.27"]}, "spin_on_all_atoms_by_element": {"HSE06": {"Be": 0.22, "C": 1.77, "N": 0.01}, "DD-PBE0": {"Be": 0.21, "C": 1.78, "N": 0.01}, "r²SCAN": {"Be": 0.18, "C": 1.81, "N": 0.01}, "PBEsol": {"Be": 0.18, "C": 1.81, "N": 0.01}}, "isotopes": {"⁹Be": {"I": "3/2", "γ/2π_MHz/T": -5.983, "Q_barn": 0.0529, "natural_abundance_percent": 100.0, "tests_on_radicals": {"with s-like spin": {"all_electron_a_in_HSE06_MHz": -180, "VASP's_error_percent": {"HSE06": 0, "r²SCAN": -8, "PBEsol": 1}}, "VASP's_error_in_b_in_HSE06_percent": -4}}, "¹⁴N": {"I": "1", "γ/2π_MHz/T": 3.078, "Q_barn": 0.02044, "natural_abundance_percent": 99.632, "tests_on_radicals": {"with s-like spin": {"all_electron_a_in_HSE06_MHz": 127, "VASP's_error_percent": {"HSE06": 2, "r²SCAN": 13, "PBEsol": 5}}, "with pure p spin": {"all_electron_a_in_HSE06_MHz": 26.2, "VASP's_error_percent": {"HSE06": 6, "r²SCAN": 67, "PBEsol": 22}}, "VASP's_error_in_b_in_HSE06_percent": 3}}, "¹³C": {"I": "1/2", "γ/2π_MHz/T": 10.708, "natural_abundance_percent": 1.07, "tests_on_radicals": {"with s-like spin": {"all_electron_a_in_HSE06_MHz": 288, "VASP's_error_percent": {"HSE06": 1, "r²SCAN": 9, "PBEsol": 5}}, "with pure p spin": {"all_electron_a_in_HSE06_MHz": 83.2, "VASP's_error_percent": {"HSE06": 5, "r²SCAN": 40, "PBEsol": 19}}, "VASP's_error_in_b_in_HSE06_percent": 3}}}, "about_the_shells": "No symmetry was imposed on the runs. The approximate point group has those of the crystal's operations that keep the nearby atoms within 0.07 Å (0.2 Å in a flexible network, if its bonds match), and the main spins and their couplings within 15%, in HSE06 or on a mesh if one was run. Spins and tensors are averaged over it, since the supercell and its k-point often have less symmetry than the defect. Where they split like nuclei by more than that, the group found is too low. A shell is the nuclei of one element that lie about as far from the defect's middle and whose principal values match within about 5% of the largest, by symmetry or by chance. Its values are their mean, and its place, neighbours and axis are those of one of them. Only the defect's own atoms, those with the most spin and the most strongly coupled are given, and none that lies nearly as close to the defect's image in the next cell. The values are for one frozen structure, whose spin can be gathered on fewer atoms than ESR finds. A real centre that hops or tunnels between like distortions shows their average, and one on another of the host's sites may differ.", "approximate_point_group": "C3v", "shells": [{"nucleus": "⁹Be", "count": 1, "role": "the defect's own", "place_Å": "0.46 -0.46 0.46", "from_the_nearest_atom_with_the_most_spin_Å": 1.71, "neighbours": "1 N at 1.59 Å and 3 C at 1.71 Å", "spin_on_each_atom": {"HSE06": 0.224, "DD-PBE0": 0.213, "r²SCAN": 0.178, "PBEsol": 0.181}, "spin_in_its_sphere_in_HSE06": {"s": -0.001, "p": 0.193}, "isotropic_a_MHz": {"HSE06": 3.18, "DD-PBE0": 2.39, "r²SCAN": 3.35, "PBEsol": 1.22}, "axial_b_MHz": {"HSE06": 1.89, "DD-PBE0": 1.77, "r²SCAN": 1.5, "PBEsol": 1.41}, "principal_values_in_HSE06_MHz": [6.96, 1.29, 1.29], "axis_of_b_in_HSE06": "-0.58 0.58 -0.58", "quadrupole_coupling_eQVzz/h_MHz": {"HSE06": -0.62, "DD-PBE0": -0.54, "r²SCAN": -0.4, "PBEsol": -0.33}, "η_in_HSE06": 0.0}, {"nucleus": "¹⁴N", "count": 1, "role": "the defect's own", "place_Å": "-0.46 0.46 -0.46", "from_the_nearest_atom_with_the_most_spin_Å": 2.75, "neighbours": "3 C at 1.51 Å and 1 Be at 1.59 Å", "spin_on_each_atom": {"HSE06": 0.007, "DD-PBE0": 0.008, "r²SCAN": 0.008, "PBEsol": 0.009}, "spin_in_its_sphere_in_HSE06": {"s": -0.001, "p": 0.004}, "isotropic_a_MHz": {"HSE06": -1.41, "DD-PBE0": -1.3, "r²SCAN": -0.47, "PBEsol": -1.08}, "core's_part_of_a_in_HSE06_MHz": -0.19, "axial_b_MHz": {"HSE06": -0.1, "DD-PBE0": -0.11, "r²SCAN": -0.1, "PBEsol": -0.12}, "principal_values_in_HSE06_MHz": [-1.61, -1.31, -1.31], "axis_of_b_in_HSE06": "-0.58 0.58 -0.58", "quadrupole_coupling_eQVzz/h_MHz": {"HSE06": -4.91, "DD-PBE0": -4.92, "r²SCAN": -5.1, "PBEsol": -4.81}, "η_in_HSE06": 0.0}, {"nucleus": "¹³C", "count": 3, "role": "the one with the most spin in HSE06", "place_Å": "1.49 -1.49 -0.44", "neighbours": "3 C at 1.49 to 1.51 Å and 1 Be at 1.71 Å", "spin_on_each_atom": {"HSE06": 0.271, "DD-PBE0": 0.253, "r²SCAN": 0.226, "PBEsol": 0.203}, "spin_in_its_sphere_in_HSE06": {"s": 0.013, "p": 0.184}, "isotropic_a_MHz": {"HSE06": 27.8, "DD-PBE0": 24.0, "r²SCAN": 27.3, "PBEsol": 16.1}, "core's_part_of_a_in_HSE06_MHz": -19.4, "axial_b_MHz": {"HSE06": 16.8, "DD-PBE0": 15.6, "r²SCAN": 14.2, "PBEsol": 12.1}, "principal_values_in_HSE06_MHz": [61.4, 11.7, 10.3], "axis_of_b_in_HSE06": "-0.55 0.55 0.64"}, {"nucleus": "¹³C", "count": 6, "place_Å": "1.41 -3.19 -2.17", "from_the_nearest_atom_with_the_most_spin_Å": 2.43, "neighbours": "4 C at 1.54 to 1.55 Å", "spin_on_each_atom": {"HSE06": 0.035, "DD-PBE0": 0.034, "r²SCAN": 0.033, "PBEsol": 0.031}, "spin_in_its_sphere_in_HSE06": {"s": 0.003, "p": 0.025}, "isotropic_a_MHz": {"HSE06": 6.55, "DD-PBE0": 5.97, "r²SCAN": 6.92, "PBEsol": 4.63}, "core's_part_of_a_in_HSE06_MHz": -2.65, "axial_b_MHz": {"HSE06": 2.51, "DD-PBE0": 2.42, "r²SCAN": 2.34, "PBEsol": 2.06}, "principal_values_in_HSE06_MHz": [11.6, 4.18, 3.89], "axis_of_b_in_HSE06": "-0.45 0.61 0.65"}, {"nucleus": "¹³C", "count": 3, "place_Å": "3.20 -3.20 -0.38", "from_the_nearest_atom_with_the_most_spin_Å": 2.42, "neighbours": "4 C at 1.53 to 1.55 Å", "spin_on_each_atom": {"HSE06": 0.03, "DD-PBE0": 0.03, "r²SCAN": 0.029, "PBEsol": 0.027}, "spin_in_its_sphere_in_HSE06": {"s": 0.002, "p": 0.023}, "isotropic_a_MHz": {"HSE06": 5.9, "DD-PBE0": 5.4, "r²SCAN": 6.39, "PBEsol": 4.17}, "core's_part_of_a_in_HSE06_MHz": -2.36, "axial_b_MHz": {"HSE06": 2.22, "DD-PBE0": 2.16, "r²SCAN": 2.11, "PBEsol": 1.87}, "principal_values_in_HSE06_MHz": [10.3, 3.72, 3.65], "axis_of_b_in_HSE06": "0.58 -0.58 -0.57"}, {"nucleus": "¹³C", "count": 3, "place_Å": "2.30 -2.30 0.51", "from_the_nearest_atom_with_the_most_spin_Å": 1.49, "neighbours": "4 C at 1.49 to 1.55 Å", "spin_on_each_atom": {"HSE06": 0.006, "DD-PBE0": 0.008, "r²SCAN": 0.007, "PBEsol": 0.011}, "spin_in_its_sphere_in_HSE06": {"s": -0.001, "p": 0.002}, "isotropic_a_MHz": {"HSE06": -5.25, "DD-PBE0": -4.58, "r²SCAN": -4.28, "PBEsol": -3.04}, "core's_part_of_a_in_HSE06_MHz": -0.4, "axial_b_MHz": {"HSE06": 1.08, "DD-PBE0": 1.07, "r²SCAN": 1.0, "PBEsol": 0.96}, "principal_values_in_HSE06_MHz": [-6.36, -6.3, -3.08], "axis_of_b_in_HSE06": "-0.64 0.64 0.44"}, {"nucleus": "¹³C", "count": 6, "place_Å": "0.51 1.27 2.29", "from_the_nearest_atom_with_the_most_spin_Å": 1.51, "neighbours": "4 C at 1.51 to 1.55 Å", "spin_on_each_atom": {"HSE06": 0.026, "DD-PBE0": 0.026, "r²SCAN": 0.024, "PBEsol": 0.027}, "spin_in_its_sphere_in_HSE06": {"p": 0.017}, "isotropic_a_MHz": {"HSE06": -1.42, "DD-PBE0": -1.14, "r²SCAN": -0.46, "PBEsol": -0.47}, "core's_part_of_a_in_HSE06_MHz": -1.9, "axial_b_MHz": {"HSE06": 2.09, "DD-PBE0": 2.01, "r²SCAN": 1.91, "PBEsol": 1.72}, "principal_values_in_HSE06_MHz": [-4.15, -2.85, 2.76], "axis_of_b_in_HSE06": "-0.15 0.71 0.69"}, {"nucleus": "¹³C", "count": 6, "place_Å": "-3.05 -0.51 4.07", "from_the_nearest_atom_with_the_most_spin_Å": 3.8, "neighbours": "4 C at 1.54 Å", "spin_on_each_atom": {"HSE06": 0.009, "DD-PBE0": 0.01, "r²SCAN": 0.01, "PBEsol": 0.01}, "spin_in_its_sphere_in_HSE06": {"s": 0.001, "p": 0.007}, "isotropic_a_MHz": {"HSE06": 1.06, "DD-PBE0": 0.96, "r²SCAN": 1.23, "PBEsol": 0.74}, "core's_part_of_a_in_HSE06_MHz": -0.73, "axial_b_MHz": {"HSE06": 0.82, "DD-PBE0": 0.82, "r²SCAN": 0.87, "PBEsol": 0.78}, "principal_values_in_HSE06_MHz": [2.7, 0.29, 0.19], "axis_of_b_in_HSE06": "0.70 -0.19 -0.68"}], "zero_field_splitting": {"about": "It's for H = D(Sz² − S(S+1)/3) + E(Sx² − Sy²), and has only the electrons' magnetic dipole interaction, in one spin-polarised determinant. That leaves out spin–orbit coupling, which matters beside heavier atoms, or where two spins share one atom or a diatomic. It isn't corrected for spin contamination, which can change it by tens of per cent. A D or an E under about 150 MHz can be wholly the supercell's, and where E is near D/3, D's sign means little. Unless symmetry makes it zero, a small E beside a large D is rough, and is given only as a bound. It missed its check against 8 measured centres in diamond, SiC and h-BN: HSE06's median error in D's size was 42%, with 6 too large, and PBEsol's was 23%.", "D_MHz": {"HSE06": 2179, "DD-PBE0": 1984, "r²SCAN": 1611, "PBEsol": 1509}, "size_of_E_MHz": {"HSE06": 0, "DD-PBE0": 0, "r²SCAN": 0, "PBEsol": 0}, "axis_in_HSE06": "0.58 -0.58 0.58"}, "agreement_between_methods": {"about": "Each is against HSE06. The overlap is 1 − Σ|s − s′|/Σ(|s| + |s′|) over all atoms, and is 1 where their spins are the same. The counts and the mean are over the shells above that have a principal value of 5 MHz or more in HSE06, and the mean is of the changes' sizes, in the principal value whose axis lies nearest to that of HSE06's largest.", "DD-PBE0": {"overlap_of_the_atoms'_spins": 0.96, "shells_with_the_same_sign_of_a": "5 of 5", "same_strongest_shell": true, "mean_change_in_the_largest_principal_value_percent": 10}, "r²SCAN": {"overlap_of_the_atoms'_spins": 0.9, "shells_with_the_same_sign_of_a": "5 of 5", "same_strongest_shell": true, "mean_change_in_the_largest_principal_value_percent": 8}, "PBEsol": {"overlap_of_the_atoms'_spins": 0.86, "shells_with_the_same_sign_of_a": "5 of 5", "same_strongest_shell": true, "mean_change_in_the_largest_principal_value_percent": 32}}, "host_crystal": {"space_group": "Fd-3m", "primitive_cell_Å": ["0.0000 1.7799 -1.7799", "-1.7799 -1.7799 0.0000", "0.0000 1.7799 1.7799"], "supercell_matrix": [[-3, 0, 3], [-3, 0, -3], [-3, -6, -3]], "nearest_image_Å": 10.7}, "run_times": ["a rough start in PBEsol or PBEsol+U, an HSE06 relaxation, and the couplings in HSE06 and then in the three other methods, in VASP (216 atoms): 5,714 s on 16 vCPUs (AMD EPYC).", "a rough start in PBEsol or PBEsol+U and an HSE06 relaxation of the other state, in VASP (216 atoms): 5,391 s on 16 vCPUs (AMD EPYC)."]}